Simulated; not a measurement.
{"formula": "LiTi2O4", "space_group": "Fd-3m", "property": "magnetic order and moments", "units": {"net spin moment": "μB per formula unit", "spin moment of Ti": "μB"}, "notes": ["An atom's calculated moment is the spin within a sphere whose radius is about 0.4 of its shortest bond. That isn't what is measured: in an ionic crystal it leaves out part of the ion's spin, a tenth in one test. So no difference from a measured moment is worked out.", "The measured volume is a single paper's, mostly at room temperature, and other papers' can differ from it by 1 or 2%.", "A hybrid's magnetic order is among a few collinear orders from r²SCAN's search.", "A ground state's net spin moment is of the spins alone.", "A ground state's spin moment of Ti is of the spin within an atomic sphere.", "A ground state's magnetic order is among collinear orders.", "The starting structure is a measured one from the Crystallography Open Database, with 14 atoms in the primitive cell.", "The ground states with a U are in r²SCAN+U (U = 1.4 eV on Ti).", "Each ground state has the lowest of a few collinear magnetic orders, which needn't be the real crystal's.", "A method without structure_from relaxed the crystal itself. Its time sums all of its runs on this crystal, with any search of magnetic orders. A method with structure_from starts from that ground state, whose runs its time leaves out, and so does one with relaxed_again_from, which then relaxes the crystal by its own method. Runs on elements and free atoms, which many crystals share, are mostly left out too. Machines differ, so like runs' times can differ severalfold. K-points are counted before symmetry."], "notes_on_several_methods": [{"methods": ["LAK", "MS2", "r²SCAN", "r²SCAN+D3", "r²SCAN+D4", "r²SCAN+rVV10", "SCAN"], "note": "The ground state's runs didn't search the filling of the open d or f shell, so a state of lower energy, perhaps with a gap, may have been missed."}], "calculated": {"the local density approximation": [{"method": "LDA", "program": "our DFT code", "values": {"magnetic order": "none", "net spin moment": 0.0, "spin moment of Ti": 0.0}, "volume_above_measured_percent": -4.6, "vCPU_hours": 0.15, "longest_run": "Our DFT code, LDA relaxation (14 atoms, 7×7×7 k-mesh, spin-polarised, 5 steps): 13 s on 16 vCPUs (AMD EPYC)"}], "GGAs": [{"method": "AM05", "program": "VASP 6.6.1", "values": {"magnetic order": "none", "net spin moment": 0.0, "spin moment of Ti": 0.0}, "volume_above_measured_percent": -1.0}, {"method": "BLYP", "program": "our DFT code", "values": {"magnetic order": "none", "net spin moment": 0.0, "spin moment of Ti": 0.0}, "volume_above_measured_percent": 4.7, "vCPU_hours": 0.12, "longest_run": "Our DFT code, BLYP single point (28 atoms, 64 k-points, spin-polarised, light settings): 11 s on 4 vCPUs (AMD EPYC)"}, {"method": "PBE", "program": "our DFT code", "values": {"magnetic order": "none", "net spin moment": 0.0, "spin moment of Ti": 0.0}, "volume_above_measured_percent": 1.9, "vCPU_hours": 0.12, "longest_run": "Our DFT code, PBE single point (28 atoms, 64 k-points, spin-polarised, light settings): 10 s on 4 vCPUs (AMD EPYC)"}, {"method": "PBEsol", "program": "our DFT code", "values": {"magnetic order": "none", "net spin moment": 0.0, "spin moment of Ti": 0.0}, "volume_above_measured_percent": -1.4, "vCPU_hours": 0.11, "longest_run": "Our DFT code, PBEsol single point (28 atoms, 64 k-points, spin-polarised, light settings): 10 s on 4 vCPUs (AMD EPYC)"}, {"method": "revPBE", "program": "our DFT code", "values": {"magnetic order": "none", "net spin moment": 0.0, "spin moment of Ti": 0.0}, "volume_above_measured_percent": 4.1, "vCPU_hours": 0.12, "longest_run": "Our DFT code, revPBE single point (28 atoms, 64 k-points, spin-polarised, light settings): 12 s on 4 vCPUs (AMD EPYC)"}, {"method": "RPBE", "program": "our DFT code", "values": {"magnetic order": "none", "net spin moment": 0.0, "spin moment of Ti": 0.0}, "volume_above_measured_percent": 4.8, "vCPU_hours": 0.13, "longest_run": "Our DFT code, RPBE single point (28 atoms, 64 k-points, spin-polarised, light settings): 12 s on 4 vCPUs (AMD EPYC)"}], "GGAs with dispersion forces": [{"method": "BEEF-vdW", "program": "VASP 6.6.1", "values": {"magnetic order": "none", "net spin moment": 0.0, "spin moment of Ti": 0.0}, "volume_above_measured_percent": 2.6}, {"method": "optB86b-vdW", "program": "VASP 6.6.1", "values": {"magnetic order": "none", "net spin moment": 0.0, "spin moment of Ti": 0.0}, "volume_above_measured_percent": -0.2}, {"method": "optB88-vdW", "program": "VASP 6.6.1", "values": {"magnetic order": "none", "net spin moment": 0.0, "spin moment of Ti": 0.0}, "volume_above_measured_percent": 0.6}, {"method": "PBE+D3", "program": "our DFT code", "values": {"magnetic order": "none", "net spin moment": 0.0, "spin moment of Ti": 0.0}, "volume_above_measured_percent": -1.1, "vCPU_hours": 0.12, "longest_run": "Our DFT code, PBE+D3 single point (28 atoms, 64 k-points, spin-polarised, light settings): 10 s on 4 vCPUs (AMD EPYC)"}, {"method": "rev-vdW-DF2", "program": "VASP 6.6.1", "values": {"magnetic order": "none", "net spin moment": 0.0, "spin moment of Ti": 0.0}, "volume_above_measured_percent": 0.0}, {"method": "revPBE+D3", "program": "our DFT code", "values": {"magnetic order": "none", "net spin moment": 0.0, "spin moment of Ti": 0.0}, "volume_above_measured_percent": -1.7, "vCPU_hours": 0.13, "longest_run": "Our DFT code, revPBE+D3 single point (28 atoms, 64 k-points, spin-polarised, light settings): 11 s on 4 vCPUs (AMD EPYC)"}, {"method": "rVV10", "program": "VASP 6.6.1", "values": {"magnetic order": "none", "net spin moment": 0.0, "spin moment of Ti": 0.0}, "volume_above_measured_percent": 2.4}, {"method": "vdW-DF-cx", "program": "VASP 6.6.1", "values": {"magnetic order": "none", "net spin moment": 0.0, "spin moment of Ti": 0.0}, "volume_above_measured_percent": -0.6}, {"method": "vdW-DF2", "program": "VASP 6.6.1", "values": {"magnetic order": "none", "net spin moment": 0.0, "spin moment of Ti": 0.0}, "volume_above_measured_percent": 6.0}, {"method": "vdW-DF3-opt2", "program": "VASP 6.6.1", "values": {"magnetic order": "none", "net spin moment": 0.0, "spin moment of Ti": 0.0}, "volume_above_measured_percent": -0.5}], "meta-GGAs": [{"method": "LAK", "program": "VASP 6.6.1", "qualified_as": {"magnetic order": "undecided"}, "values": {"magnetic order": "ferromagnetic", "net spin moment": 0.68, "spin moment of Ti": 0.24}, "volume_above_measured_percent": 1.8}, {"method": "MS2", "program": "VASP 6.6.1", "qualified_as": {"magnetic order": "undecided"}, "notes": ["In our tests on magnetic metals, MS2's runs in VASP on one structure settled in states up to 0.17 eV per atom apart."], "values": {"magnetic order": "ferromagnetic", "net spin moment": 0.64, "spin moment of Ti": 0.21}, "volume_above_measured_percent": -0.7}, {"method": "r²SCAN", "program": "our DFT code", "qualified_as": {"magnetic order": "undecided"}, "values": {"magnetic order": "ferromagnetic", "net spin moment": 0.58, "spin moment of Ti": 0.2}, "volume_above_measured_percent": -0.1, "vCPU_hours": 0.19, "longest_run": "Our DFT code, r²SCAN single point with band energies (14 atoms, 9×9×9 k-mesh, bands at 68 k-points, spin-polarised): 16 s on 16 vCPUs (Intel Xeon)"}, {"method": "r²SCAN", "program": "VASP 6.6.1", "qualified_as": {"magnetic order": "undecided"}, "values": {"magnetic order": "ferromagnetic", "net spin moment": 0.64, "spin moment of Ti": 0.22}, "volume_above_measured_percent": -0.4}, {"method": "r²SCAN+D3", "program": "our DFT code", "qualified_as": {"magnetic order": "undecided"}, "values": {"magnetic order": "ferromagnetic", "net spin moment": 0.58, "spin moment of Ti": 0.2}, "volume_above_measured_percent": -1.4, "vCPU_hours": 0.16, "longest_run": "Our DFT code, r²SCAN+D3 single point (28 atoms, 64 k-points, spin-polarised, light settings): 12 s on 4 vCPUs (AMD EPYC)"}, {"method": "r²SCAN+D4", "program": "our DFT code", "qualified_as": {"magnetic order": "undecided"}, "values": {"magnetic order": "ferromagnetic", "net spin moment": 0.58, "spin moment of Ti": 0.2}, "volume_above_measured_percent": -0.9, "vCPU_hours": 0.13, "longest_run": "Our DFT code, r²SCAN+D4 single point (28 atoms, 64 k-points, spin-polarised, light settings): 12 s on 4 vCPUs (AMD EPYC)"}, {"method": "r²SCAN+rVV10", "program": "our DFT code", "qualified_as": {"magnetic order": "undecided"}, "values": {"magnetic order": "ferromagnetic", "net spin moment": 0.58, "spin moment of Ti": 0.2}, "volume_above_measured_percent": -0.9, "vCPU_hours": 0.21, "longest_run": "Our DFT code, r²SCAN+rVV10 relaxation (14 atoms, 7×7×7 k-mesh, spin-polarised, 4 steps): 10 s on 16 vCPUs (AMD EPYC)"}, {"method": "SCAN", "program": "VASP 6.6.1", "qualified_as": {"magnetic order": "undecided"}, "values": {"magnetic order": "ferromagnetic", "net spin moment": 0.64, "spin moment of Ti": 0.22}, "volume_above_measured_percent": -0.8}], "functionals with a Hubbard U": [{"method": "r²SCAN+U", "program": "our DFT code", "values": {"magnetic order": "ferrimagnetic", "net spin moment": 0.48, "spin moment of Ti": 0.59}, "volume_above_measured_percent": 1.7, "vCPU_hours": 6.8, "longest_run": "Our DFT code, r²SCAN+U relaxation (28 atoms, 392 k-points, spin-polarised, 11 steps): 4.0 min on 16 vCPUs (AMD EPYC)", "notes_on_the_results": {"notes": ["Its relaxed structure has space group Imma, to within 0.1 Å.", "Its ground state is ferrimagnetic by opposed spins, unequal in size or number, on sites that are all alike in the starting structure."]}}], "hybrid functionals": [{"method": "B3LYP", "program": "our DFT code", "qualified_as": {"magnetic order": "its energy against the other sort of order wasn't established"}, "values": {"magnetic order": "ferromagnetic", "net spin moment": 1.0, "spin moment of Ti": 0.59}, "volume_above_measured_percent": 3.4, "vCPU_hours": 98, "longest_run": "Our DFT code, B3LYP relaxation (28 atoms, 54 k-points, spin-polarised, 7 steps): 2.0 h on 16 vCPUs (AMD EPYC)"}, {"method": "HSE06+D3", "program": "our DFT code", "qualified_as": {"magnetic order": "undecided"}, "values": {"magnetic order": "ferrimagnetic", "net spin moment": 0.0, "spin moment of Ti": 0.58}, "volume_above_measured_percent": -2.5, "vCPU_hours": 179, "longest_run": "Our DFT code, HSE06+D3 relaxation (28 atoms, 54 k-points, spin-polarised, 18 steps): 4.1 h on 16 vCPUs (AMD EPYC)", "notes_on_the_results": {"notes": ["Its ground state is ferrimagnetic by opposed spins, unequal in size or number, on sites that are all alike in the starting structure."]}}, {"method": "HSEsol", "program": "our DFT code", "qualified_as": {"magnetic order": "its energy against the other sort of order wasn't established"}, "values": {"magnetic order": "ferromagnetic", "net spin moment": 1.0, "spin moment of Ti": 0.56}, "volume_above_measured_percent": -1.4, "vCPU_hours": 97, "longest_run": "Our DFT code, HSEsol relaxation (28 atoms, 54 k-points, spin-polarised, 8 steps): 65 min on 16 vCPUs (AMD EPYC)"}, {"method": "r²SCAN0", "program": "our DFT code", "qualified_as": {"magnetic order": "its energy against the other sort of order wasn't established"}, "values": {"magnetic order": "ferrimagnetic", "net spin moment": 0.5, "spin moment of Ti": 0.66}, "volume_above_measured_percent": 0.6, "vCPU_hours": 84, "longest_run": "Our DFT code, r²SCAN0 relaxation (28 atoms, 54 k-points, spin-polarised, 9 steps): 1.7 h on 16 vCPUs (AMD EPYC)", "notes_on_the_results": {"notes": ["Its ground state is ferrimagnetic by opposed spins, unequal in size or number, on sites that are all alike in the starting structure."]}}, {"method": "r²SCANh", "program": "our DFT code", "qualified_as": {"magnetic order": "undecided"}, "values": {"magnetic order": "ferromagnetic", "net spin moment": 0.98, "spin moment of Ti": 0.34}, "volume_above_measured_percent": -0.5, "vCPU_hours": 43, "longest_run": "Our DFT code, r²SCANh relaxation (28 atoms, 54 k-points, spin-polarised, 7 steps): 62 min on 16 vCPUs (Intel Xeon)"}]}, "without_a_value": [{"methods": ["revTPSS in VASP"], "why": "Our set-up doesn't run it."}, {"methods": ["OFR2 in VASP"], "why": "Our set-up doesn't run it."}, {"methods": ["r²SCAN-L in VASP"], "why": "Our set-up doesn't run it."}]}